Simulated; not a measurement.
{"formula": "YGaO3", "space_group": "P6_3cm", "property": "Pockels effect", "method": {"name": "r²SCAN perturbation theory for χ⁽²⁾, the Raman tensors, the Born charges and the vibrations at Γ, in a clamped cell at 0 K and at low optical frequency", "program": "The DFT code, with our own scripts for combining those by Veithen, Gonze and Ghosez's formula", "known_error": "In our tests on ten bulk crystals with gaps over 1.5 eV in r²SCAN, a main entry was typically 16% from the measured one and 0.6 to 1.3 times it, but three or four times off against films of AlN and GaN, and other entries were rougher."}, "notes": ["r is in Voigt's notation, with x along a and z along c. Symmetry gives the entries that aren't listed, and all change sign in the inverted crystal.", "Each largest value is over all polarisations of the light and directions of the field. The field's sense, which isn't given, is the one that makes r positive, and its parts' signs follow that.", "A field E changes the refractive index n by −n³rE/2.", "The remaining notes are on the crystal's structure and ground state.", "A real form can lie above another if it is made at high pressure or temperature. DFT can also misrank two forms, as r²SCAN puts rutile above anatase, and hcp Co above bcc.", "The gap in r²SCAN is typically 20 to 30% too narrow, by our tests."], "caution": "The crystal's structure or ground state is in some doubt; see the notes after the results.", "values": {"largest_r_pm_per_V": 0.61, "largest_n3r_pm_per_V": 4.73, "largest_n3r_over_the_permittivity_along_the_field_pm_per_V": 0.41, "of_the_largest_r": {"light_polarised": "along c", "field": "along c", "electrons_part_pm_per_V": 0.2, "ions_part_pm_per_V": 0.41, "clamped_permittivity_along_the_field": 11.6, "vibrations_that_give_most": [{"frequency_cm-1": 257, "part_pm_per_V": 0.65, "kinetic_energy": "53% on O, 27% on Y and 20% on Ga"}, {"frequency_cm-1": 302, "part_pm_per_V": -0.48, "kinetic_energy": "68% on O, 20% on Y and 13% on Ga"}, {"frequency_cm-1": 155, "part_pm_per_V": 0.26, "kinetic_energy": "92% on Y"}]}, "r_pm_per_V": {"r33": -0.61, "r51": 0.37, "r13": 0.23}, "electrons_parts_pm_per_V": {"r33": -0.2, "r51": 0.12, "r13": 0.12}, "ions_parts_pm_per_V": {"r33": -0.41, "r51": 0.25, "r13": 0.11}, "refractive_indices_for_light_polarised": {"across c": 1.974, "along c": 1.979}}, "structure": {"cell": {"a": 6.052, "c": 11.623}, "sites": [["Y", "2a", 0, 0, 0], ["Y", "4b", "1/3", "2/3", 0.0408], ["Ga", "6c", 0.3343, 0, 0.2743], ["O", "2a", 0, 0, 0.2957], ["O", "4b", "1/3", "2/3", 0.2566], ["O", "6c", 0.3071, 0, 0.1124], ["O", "6c", 0.3591, 0, 0.4353]], "relaxed_in": "r²SCAN", "starting_structure": "a calculated one from the Materials Project"}, "ground_state": {"method": "r²SCAN", "program": "dft", "energy_above_hull_meV_per_atom": 38, "magnetic_order": "none"}, "notes_on_the_results": {"notes": ["The electrons' response keeps r²SCAN's own gap, which is about 3.7 eV on its k-mesh, though a mesh can miss the band edges. The cell is clamped, as above its acoustic resonances, so the part that a piezoelectric strain adds is left out.", "The product n³r is largest for about the same light and field as r.", "The ratio of n³r to the clamped permittivity along the field is largest for about the same light and field as r.", "The remaining notes are on the crystal's structure and ground state.", "Another structure of this formula, one built by analogy in space group Pnma, lies 7 meV per atom below the crystal."]}, "run_times": {"this_property": ["r²SCAN DFPT Raman tensors and χ⁽²⁾ with their ground state (30 atoms, 18 k-points, 144-point k-mesh for the field's response in a reduced basis): 47 min on 16 vCPUs (AMD EPYC).", "r²SCAN DFPT Γ-point phonons, permittivity and Born charges with their ground state (30 atoms, 32 k-points, 144-point k-mesh for the field's response in a reduced basis): 9.2 min on 16 vCPUs (AMD EPYC).", "Together these used 15 vCPU-hours."]}}